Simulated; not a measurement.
{"formula": "ZrPd4Zn3", "space_group": "R-3m", "property": "Bader charges", "method": {"name": "r²SCAN, with Bader's analysis of the density", "program": "our DFT code", "known_error": "In our tests on over 100 crystals, our DFT code's and VASP's mean charges of an element differed by 0.01 e in the median, and by about 0.3 e at most, in perchlorates, where our DFT code's match a calculation with all the electrons."}, "notes": ["Sites are numbered by element in the order of the structure's list, and are given only where an element's atoms differ by 0.05 e or more.", "A Bader charge is not an oxidation state: in a salt it's usually smaller, and in an alloy it also counts how the atoms share the space.", "Our own script averages the atoms' charges, and gives any maximum of the density on a bond between two like atoms of a non-metal or metalloid to those atoms.", "Electrons between the atoms, as in an electride, count as an atom's unless the density has a maximum there."], "values": {"mean_charges_e": {"Zr": 1.76, "Pd": -0.71, "Zn": 0.36}, "charges_of_unlike_sites_e": {"Pd1": -0.57, "Pd2": -0.85, "Zn1": 0.46, "Zn2": 0.31}, "mean_basin_volumes_Å3": {"Zr": 12.6, "Pd": 18.0, "Zn": 12.1}}, "structure": {"cell": {"a": 4.421, "c": 21.446}, "sites": [["Zr", "3a", 0, 0, 0], ["Pd", "6c", 0, 0, 0.1274], ["Pd", "6c", 0, 0, 0.382], ["Zn", "3b", 0, 0, 0.5], ["Zn", "6c", 0, 0, 0.2508]], "relaxed_in": "r²SCAN", "starting_structure": "a calculated one from the Alexandria database"}, "ground_state": {"method": "r²SCAN", "program": "our DFT code", "energy_above_hull_meV_per_atom": 39, "magnetic_order": "none"}, "run_times": {"this_property": ["Our DFT code, r²SCAN single point with Bader charges (8 atoms, 864 k-points): 25 s on 4 vCPUs (AMD EPYC)."]}}